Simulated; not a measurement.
{"fragment": "CH3CH(CH3)OH", "formula": "C3H8O", "covered_by": "CO*, 8 in the cell, or 7.8 a nm²", "face": "Ir(111)", "about": "Part of a network of reactions for the thermal atomic layer deposition of Ir on itself. The slab was cut from the crystal at rev-vdW-DF2's lattice (a = 3.859 Å), and is 11.1 Å thick, with its lowest 67% of atoms held. In rev-vdW-DF2's tests of this slab with Cl, CO and an adatom, a finer k-mesh than the energies' moved an energy of adsorption by up to 0.02 eV (1.0%), a wider cell (where the site was the same) by 0.05 eV (2.3%), and more held layers by 0.06 eV (2.9%), where the percentages are of those energies' mean size.", "method": "Plane-wave PAW DFT in our DFT code. rev-vdW-DF2 made the structures and vibrations, from starts that learned potentials proposed, and r²SCAN+rVV10, optB88-vdW and RPBE are single points on those structures. optB88-vdW is close kin to rev-vdW-DF2, so their agreement shows little. RPBE has no dispersion, so it binds large fragments too weakly, to the slab and to each other. A star marks what is adsorbed. Energies are electronic, with no zero-point energy unless they say so. PET-MAD ran with D3 dispersion. The slab is Ir96, with its lowest 64 atoms held, in a cell of 1.03 nm² by 30 Å, with a dipole correction. Its k-mesh is 2×2 shifted for structures and 3×3 shifted for energies, which are extrapolated from a Gaussian smearing of 0.2 eV. Each energy had a search for lower electronic states. rev-vdW-DF2's also tested for a magnet, and the other methods have spin only where it found one. In a bond or a structure the slab's atoms are marked (s) and the layer's (l), and z is from the slab's highest atom under the layer alone. Atoms count as bonded within 1.22 times the sum of their covalent radii plus 0.1 Å, and hollows of different stacking aren't told apart. Wavenumbers are with the slab held still, so by the reduced mass the stretch of a bond to one of its atoms is too low, by up to about half where that atom is much the lighter. The layer is held still too, so the stretch of a heavy atom's bond to one of its light atoms can be several times too low. The layer's copies are spectators, and whatever the equation names is added to them. Every structure has that same count, which stay whole on the slab but are arranged anew, and its energy is taken against the layer alone, as its own search arranged it, which needn't be the lowest way. What is added can squeeze the spectators into the rest of a small cell, which can cost more than on a wide face at this coverage. Only a metal atom that is added, bare or in a complex, may bond to spectators, and not if one of its ligands is their like. Any other bond to one counts as another species, and so as another step. Whether such a layer would form, or last at a process's temperature, isn't tested here.", "the_layer_alone_in_rev-vdW-DF2": {"copies_by_their_bonds": {"C to 1 Ir": 8}}, "known_errors": ["Against 9 binding energies of H, O and small molecules on Ru, Rh and Ir, derived from measurements, the mean absolute error was 0.33 eV (29% of the mean size) in rev-vdW-DF2, 0.49 (43%) in r²SCAN+rVV10, 0.33 (29%) in optB88-vdW and 0.29 (25%) in RPBE. In rev-vdW-DF2, all of them were too strong. RPBE's error is mostly that of NH₃ and two alkanes, which it binds too weakly or not at all. In rev-vdW-DF2, 7 differences between them of over 0.2 eV (0.61 on average) were 25% off, and 100% had the right sign. So rev-vdW-DF2 missed our pass mark (0.2 eV and 25%, with differences under 50% off and 85% right in sign). Trends between faces are barely tested. No measured case had a halogen, a precursor or a large ligand, or was on Mo or a compound.", "That check is of clean faces. Among spectators only two values were checked, water's binding among O on Ru and CO's barrier to burning among O on Rh (with 0.44 of a layer, against the measured 0.5), and the mean absolute error was 0.18 eV (20% of the mean size) in rev-vdW-DF2, 0.33 (37%) in r²SCAN+rVV10, 0.18 (21%) in optB88-vdW and 0.27 (30%) in RPBE. These are too few for a pass.", "A lower arrangement may exist. A fragment that is no step's reactant has seldom had such a start.", "Of 161 random states and tops on covered faces, a search twice as long from another seed found one lower by over 0.1 eV for 29 (18%), by 1.12 eV at most, and only a higher one for 25. It found one for 1 of the 2 that had none.", "In 14 random cases with no spin in the narrower cells, VASP's r²SCAN+rVV10 gave the saddles' heights over their two ends within 0.008 eV of this program's on average (1.0% of their mean size), and 0.04 eV at worst."], "search": "The learned potential PET-MAD relaxed 72 starts, and then 32 changes to the lowest. Another learned potential relaxed the lowest again. DFT relaxed 4 of the proposed structures.", "reaction": "CH3CH(CH3)OH(g) → CH3CH(CH3)OH*", "its_energy_eV": {"covered": {"rev-vdW-DF2": -0.51, "r²SCAN+rVV10": -0.79, "optB88-vdW": -0.63, "RPBE": 0.99, "range": "1.78 eV, 244% of their mean size (0.28 eV without RPBE)", "signs": "differ, but only by RPBE's"}, "clean": {"rev-vdW-DF2": -0.86, "r²SCAN+rVV10": -1.09, "optB88-vdW": -0.91, "RPBE": 0.03}}, "rise_from_the_clean_face_eV": {"rev-vdW-DF2": 0.35, "r²SCAN+rVV10": 0.3, "optB88-vdW": 0.29, "RPBE": 0.96, "range": "0.67 eV, 141% of their mean size (0.06 eV without RPBE)", "signs": "agree"}, "in_rev-vdW-DF2": {"bonded": "O to 1 Ir", "bonded_on_the_clean_face": "O to 1 Ir", "bonds_to_the_slab_Å": {"O11–Ir(s)": [2.31]}, "own_bonds_Å": {"C1–C5": 1.52, "C5–C7": 1.5, "C5–O11": 1.48}, "bader_charge_e": 0.14, "bader_charges_e": {"C1": 0.02, "C5": 0.41, "C7": 0.03, "O11": -1.01}, "work_function_eV": {"the_layer_alone": 6.23, "with_it": 5.5}, "wavenumbers_cm-1": "78 85 118 125 142 196 248 286 374 404 486 500 774 894 919 930 1067 1076 1154 1223 1284 1341 1363 1372 1414 1426 1443 1448 2863 2904 2954 3003 3024 3030 3046 3503", "to_the_nearest_spectators_Å": ["H4–O(l) 2.61", "H10–O(l) 2.62", "H8–C(l) 2.65"], "structure_Å": "C1 0.00 0.00 4.30; H2 0.75 0.33 5.03; H3 -1.00 0.10 4.75; H4 0.20 -1.06 4.08; C5 0.10 0.86 3.05; H6 1.10 0.77 2.59; C7 -0.25 2.30 3.28; H8 -0.14 2.87 2.34; H9 -1.29 2.40 3.62; H10 0.41 2.75 4.03; O11 -0.87 0.34 2.07; H12 -0.78 -0.64 2.03; Ir(s) -0.97 0.77 -0.20; O(l) 2.43 -1.75 2.93; O(l) 2.70 3.44 2.95; C(l) -1.18 5.24 1.80"}, "run_times": ["a search for a fragment's layers with the learned potential PET-MAD (136 atoms): 3,047 s on 16 vCPUs (AMD EPYC).", "anneals by molecular dynamics, and relaxations with a learned potential, and not DFT (112 atoms): 83 s on one shared H100.", "relaxations with a learned potential, and not DFT, 2 runs (112 to 124 atoms): 1 to 2 s each on one shared H100.", "rev-vdW-DF2 relaxation of a slab in our DFT code, 9 runs (112 to 124 atoms): 79 to 253 s each on 16 vCPUs (AMD EPYC, Intel Xeon).", "rev-vdW-DF2 single point on a slab in our DFT code, with a search for lower electronic states, 4 runs (112 to 124 atoms): 76 to 1,524 s each on 16 vCPUs (AMD EPYC, Intel Xeon).", "a search for a fragment's poses with the learned potential PET-MAD (108 atoms): 868 s on 16 vCPUs (AMD EPYC).", "a search for a fragment's poses among spectators with the learned potential PET-MAD (124 atoms): 700 s on 16 vCPUs (AMD EPYC).", "r²SCAN+rVV10 single point on a slab in our DFT code, with a search for lower electronic states, 2 runs (112 to 124 atoms): 306 to 309 s each on 16 vCPUs (AMD EPYC).", "optB88-vdW single point on a slab in our DFT code, with a search for lower electronic states, 2 runs (112 to 124 atoms): 125 to 145 s each on 16 vCPUs (AMD EPYC, Intel Xeon).", "RPBE single point on a slab in our DFT code, with a search for lower electronic states, 2 runs (112 to 124 atoms): 60 to 177 s each on 16 vCPUs (AMD EPYC, Intel Xeon).", "rev-vdW-DF2 force constants of an adsorbate by finite differences in our DFT code, 2 runs (124 atoms): 1,222 to 1,842 s each on 16 vCPUs (Intel Xeon)."]}